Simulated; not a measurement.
{"formula": "Tl2AgBr3Cl", "space_group": "Amm2", "property": "Bader charges", "method": {"name": "r²SCAN+rVV10, with Bader's analysis of the density", "program": "our DFT code", "known_error": "In our tests on over 100 crystals, our DFT code's and VASP's mean charges of an element differed by 0.01 e in the median, and by about 0.3 e at most, in perchlorates, where our DFT code's match a calculation with all the electrons."}, "notes": ["A Bader charge is not an oxidation state: in a salt it's usually smaller, and in an alloy it also counts how the atoms share the space.", "Our own script averages the atoms' charges, and gives any maximum of the density on a bond between two like atoms of a non-metal or metalloid to those atoms.", "The values leave out spin–orbit coupling.", "The remaining notes are on the crystal's structure and ground state.", "r²SCAN+rVV10 can choose the wrong magnetic order, or give one to a crystal that really has none."], "caution": "The crystal's structure or ground state is in some doubt; see the notes after the results.", "structure": {"cell": {"a": 4.15, "b": 10.316, "c": 10.708}, "sites": [["Tl", "4d", 0, 0.2406, 0], ["Ag", "2b", 0.5, 0, 0.2519], ["Br", "2b", 0.5, 0, 0.491], ["Br", "4e", 0.5, 0.2504, 0.2509], ["Cl", "2b", 0.5, 0, 0.0222]], "relaxed_in": "r²SCAN+rVV10", "starting_structure": "a calculated one from the Open Quantum Materials Database"}, "values": {"mean_charges_e": {"Tl": 0.71, "Ag": 0.64, "Br": -0.49, "Cl": -0.6}, "mean_basin_volumes_Å3": {"Tl": 30.3, "Ag": 22.7, "Br": 35.1, "Cl": 29.7}}, "ground_state": {"method": "r²SCAN+rVV10", "program": "our DFT code", "energy_above_hull_meV_per_atom": 72, "magnetic_order": "antiferromagnetic"}, "notes_on_the_results": {"notes": ["The basins leave out 5% of the cell, where the density is under 0.001 electrons per bohr³.", "The remaining notes are on the crystal's structure and ground state.", "In r²SCAN+rVV10, a gap as narrow as this crystal's is often half the real one, or less."]}, "run_times": {"this_property": ["Our DFT code, r²SCAN+rVV10 single point with Bader charges (14 atoms, 96 k-points, spin-polarised): 48 s on 16 vCPUs (Intel Xeon)."]}}